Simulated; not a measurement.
{"formula": "FrGa3", "space_group": "I-4m2", "property": "relaxed structure and formation energy", "method": {"name": "r²SCAN", "program": "dft", "known_error": "On alloys and other crystals with few anions or none in our tests, it missed measured formation enthalpies by 0.05 eV per atom and volumes by 1.5% on average."}, "notes": ["A learned potential took the relaxation's first steps, and DFT finished it. No distortion of lower symmetry was looked for, except any that an order of spins or orbitals brings, so the crystal may be unstable against one.", "The values with spin–orbit coupling rest on a further run, with no atom moved. All the others leave it out.", "The hull is built from a list of measured and predicted phases of these elements, in the same method. Most of those were relaxed by a learned potential and then loosely by DFT, which in a few left the potential's cell as it was.", "A label such as Fr1 counts that element's sites, in the structure's order.", "Our list of phases has no other structure of this formula, so none was compared.", "Nearly all the compounds of Fr from which the hull is built are copies of like elements' compounds, so a missing competing phase is likelier than usual.", "Francium has no stable isotope, so this crystal is radioactive."], "caution": "Some of these results are doubtful; see the notes after them.", "values": {"formation_energy_eV_per_atom": -0.166, "energy_above_hull_meV_per_atom": 0, "band_gap_eV": 0.24, "gap_is_direct": false, "least_direct_gap_eV": 0.46, "density_g_per_cm3": 6.64, "volume_Å3_per_atom": 27.0, "magnetic_order": "none", "formation_energy_with_spin_orbit_eV_per_atom": -0.17, "band_gap_with_spin_orbit_eV": 0.24, "least_direct_gap_with_spin_orbit_eV": 0.45, "dimensions_of_bonding": 3, "is_polar": false, "nearest_neighbours_Å": {"Ga–Ga": 2.48, "Fr–Ga": 3.76, "Fr–Fr": 3.78}, "neighbours": {"Fr1": "12 Ga (4 at 3.76 and 8 at 3.87 Å) and 4 Fr at 3.79 Å", "Fr2": "3 Fr (1 at 3.78 and 2 at 3.79 Å) and 16 Ga at 3.79 to 4.17 Å", "Ga1": "4 Ga at 2.64 Å and 4 Fr at 3.79 Å", "Ga2": "6 Ga at 2.58 to 2.86 Å and 5 Fr (1 at 3.76, 2 at 3.83 and 2 at 4.17 Å) [2 more Ga at 3.75 to 3.99 Å]", "Ga3": "5 Ga at 2.48 to 2.86 Å and 5 Fr (2 at 3.81, 2 at 3.87 and 1 at 3.91 Å)"}, "lowest_mixture_of_other_formulas": [{"formula": "FrGa7", "space_group": "R-3m", "share_of_atoms": 0.578, "formation_energy_eV_per_atom": -0.133, "structure_is_by_analogy": true}, {"formula": "Fr8Ga11", "space_group": "R-3c", "share_of_atoms": 0.422, "formation_energy_eV_per_atom": -0.167, "structure_is_by_analogy": true}], "energy_above_that_mixture_meV_per_atom": -18}, "structure": {"cell": {"a": 6.473, "c": 15.465}, "sites": [["Fr", "2a", 0, 0, 0], ["Fr", "4f", 0, 0.5, 0.1278], ["Ga", "2b", 0, 0, 0.5], ["Ga", "8i", 0.2101, 0, 0.2263], ["Ga", "8i", 0.3086, 0, 0.388]], "relaxed_in": "r²SCAN", "before_relaxation": {"source": "a guess, made by putting other elements into another crystal's structure, with its cell estimated from like compounds, by learned potentials and a fit to DFT's volumes", "space_group": "I-4m2", "cell": {"a": 6.487, "c": 15.45}, "sites": [["Fr", "2a", 0, 0, 0], ["Fr", "4f", 0, 0.5, 0.1284], ["Ga", "2b", 0, 0, 0.5], ["Ga", "8i", 0.2118, 0, 0.2229], ["Ga", "8i", 0.3067, 0, 0.3876]]}}, "notes_on_the_results": {"notes": ["With a gap as narrow as this crystal's, r²SCAN can put the wrong valley lowest, as it does in Ge.", "The formation energy is relative to bcc Fr (a calculated form, as the solid has never been made) and α-Ga.", "The relaxed crystal is itself among the listed phases, one built by analogy with a form of CsGa₃.", "No moments survive from a start with parallel spins.", "The band gap is indirect, from a point near k = (0.36, 0.36, 0) to a point near k = (0.39, 0.39, 1). At their nearest, the two edges' k-points lie 0.25 Å⁻¹ apart. The least direct gap lies at a point near k = (0.38, 0.38, 1). Here k is in the reciprocal axes of the conventional cell.", "In r²SCAN, a gap as narrow as this crystal's is often half the real one, or less."]}, "run_times": {"relaxation_and_ground_state": ["The learned potential PET-MAD, first guess at the structure, which DFT may not use (12 atoms): 14 s on 4 vCPUs (AMD EPYC).", "r²SCAN single point, 5 runs (12 atoms): from 19 s (36 k-points, light settings) to 57 s (32 k-points, spin-polarised) on 4 vCPUs (Intel Xeon), summing to 3.2 min.", "r²SCAN relaxation (12 atoms, 75 k-points, 6 steps): 2.9 min on 4 vCPUs (Intel Xeon).", "r²SCAN single point with band energies, 2 runs (12 atoms, 75 k-points): 14 s (bands at 62 k-points) and 14 s (bands at 60 k-points) on 16 vCPUs (AMD EPYC).", "r²SCAN single point with band energies, 2 runs (12 atoms, 75 k-points): 71 s (bands at 36 k-points) and 90 s (bands at 46 k-points) on 4 vCPUs (Intel Xeon).", "r²SCAN+SOC single point with band energies (12 atoms, 36 k-points, bands at 11 k-points): 37 s on 16 vCPUs (AMD EPYC).", "Together these used 53 vCPU-minutes."]}}